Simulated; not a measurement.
{"step": "SiH3Cl* → SiH3* + Cl*", "covered_by": "CH2CHCH2*, 4 in the cell, or 2.5 a nm²", "face": "IrSi(011)", "about": "Part of a network of reactions for the thermal atomic layer deposition of IrSi on itself. The slab was cut from the crystal at rev-vdW-DF2's lattice (a = 5.556, b = 3.295, c = 6.265 Å), and is 7.4 Å thick, with its lowest 50% of atoms held and Si outermost. In rev-vdW-DF2 it had the lowest surface energy, by only 1 to 3%, of 38 endings of 9 low-index faces that aren't polar, each in its smallest cell, at chemical potentials midway between those of the film's equilibria with its two neighbouring solids. In rev-vdW-DF2's tests of this slab with Cl, CO and an adatom, a finer k-mesh than the energies' moved an energy of adsorption by up to 0.03 eV (1.6%), and more held layers by 0.07 eV (4.1%), where the percentages are of those energies' mean size.", "method": "Plane-wave PAW DFT in our DFT code. rev-vdW-DF2 made the structures and vibrations, from starts that learned potentials proposed, and r²SCAN+rVV10, optB88-vdW and RPBE are single points on those structures. optB88-vdW is close kin to rev-vdW-DF2, so their agreement shows little. RPBE has no dispersion, so it binds large fragments too weakly, to the slab and to each other. A star marks what is adsorbed. Energies are electronic, with no zero-point energy unless they say so. PET-MAD ran with D3 dispersion. The slab is Ir48Si48, with its lowest 48 atoms held, in a cell of 1.57 nm² by 25 Å, with a dipole correction. Its k-mesh is 2×2 shifted for structures and 2×2 shifted for energies, which are extrapolated from a Gaussian smearing of 0.2 eV. Each energy had a search for lower electronic states. rev-vdW-DF2's also tested for a magnet, and the other methods have spin only where it found one. In a bond or a structure the slab's atoms are marked (s) and the layer's (l), and z is from the slab's highest atom under the layer alone. Atoms count as bonded within 1.22 times the sum of their covalent radii plus 0.1 Å, and hollows of different stacking aren't told apart. Wavenumbers are with the slab held still, so by the reduced mass the stretch of a bond to one of its atoms is too low, by up to about half where that atom is much the lighter. The layer is held still too, so the stretch of a heavy atom's bond to one of its light atoms can be several times too low. The layer's copies are spectators, and whatever the equation names is added to them. Every structure has that same count, which stay whole on the slab but are arranged anew, and its energy is taken against the layer alone, as its own search arranged it, which needn't be the lowest way. What is added can squeeze the spectators into the rest of a small cell, which can cost more than on a wide face at this coverage. Only a metal atom that is added, bare or in a complex, may bond to spectators, and not if one of its ligands is their like. Any other bond to one counts as another species, and so as another step. Whether such a layer would form, or last at a process's temperature, isn't tested here. Each reactant and product is at its lowest found, in a cell of its own with the whole layer. But SiH3Cl* was sought by landing the free molecule, so a lower form may lie behind a barrier. A path may pass through such a form, and the values still count from the given one.", "the_layer_alone_in_rev-vdW-DF2": {"copies_by_their_bonds": {"C to 1 Ir; C to 1 Si (×2)": 4}}, "search": "The learned potential PET-MAD began 36 scans and 80 guesses with the bonds half made, tried tops in 144 further arrangements of the spectators, and refined the lowest. DFT tried 2 of its lowest paths, and a lower one may exist. Moves between sites, of the spectators too, are taken to be faster than the step.", "known_errors": ["Against 15 barriers of small molecules on Ru, Rh, Ir and NiAl, derived from measurements (three are those of functionals that match molecular beams, one of them RPBE), the mean absolute error was 0.41 eV (46% of the mean size) in rev-vdW-DF2, 0.50 (55%) in r²SCAN+rVV10, 0.35 (39%) in optB88-vdW and 0.16 (18%) in RPBE. On average rev-vdW-DF2 put the 7 from the gas 0.56 eV (77%) too low, the 5 splittings on the surface 0.29 eV (31%) too low and the 3 recombinations 0.28 eV (22%) too high. In rev-vdW-DF2, 29 differences between them of over 0.2 eV (0.87 on average) were 58% off, and 86% had the right sign. So rev-vdW-DF2 missed our pass mark (0.2 eV and 25%, with differences under 50% off and 85% right in sign). RPBE met it. Trends between faces are barely tested. No measured case had a halogen, a precursor or a large ligand, or was on Mo or a silicide.", "That check is of clean faces. Among spectators only two values were checked, water's binding among O on Ru and CO's barrier to burning among O on Rh (with 0.44 of a layer, against the measured 0.5), and the mean absolute error was 0.18 eV (20% of the mean size) in rev-vdW-DF2, 0.33 (37%) in r²SCAN+rVV10, 0.18 (21%) in optB88-vdW and 0.27 (30%) in RPBE. These are too few for a pass.", "A lower arrangement may exist. A fragment that is no step's reactant has seldom had such a start.", "Of 161 random states and tops on covered faces, a search twice as long from another seed found one lower by over 0.1 eV for 29 (18%), by 1.12 eV at most, and only a higher one for 25. It found one for 1 of the 2 that had none.", "In 14 random cases with no spin in the narrower cells, VASP's r²SCAN+rVV10 gave the saddles' heights over their two ends within 0.008 eV of this program's on average (1.0% of their mean size), and 0.04 eV at worst."], "outcome": "The top is a saddle that was converged on DFT's forces, with a negative curvature along its mode. DFT relaxations from its two sides gave the structures before and after it. Those could stop at 0.05 eV/Å, so either may be a shelf and no true minimum. The saddle's mode hardly changes the reacting Si–Cl distance, so it's mainly another motion, such as a turn, a slide or an approach to the slab.", "top_above_the_reactants_eV": {"covered": {"rev-vdW-DF2": 0.61, "r²SCAN+rVV10": 0.68, "optB88-vdW": 0.58, "RPBE": 0.96, "range": "0.38 eV, 54% of their mean size (0.10 eV without RPBE)"}}, "top_above_the_free_molecule_eV": {"covered": {"rev-vdW-DF2": 0.3, "r²SCAN+rVV10": 0.36, "optB88-vdW": 0.17, "RPBE": 1.16, "range": "0.99 eV, 199% of their mean size (0.19 eV without RPBE)", "signs": "agree"}}, "top_above_the_products_eV": {"covered": {"rev-vdW-DF2": 2.1, "r²SCAN+rVV10": 2.3, "optB88-vdW": 2.04, "RPBE": 1.97, "range": "0.33 eV, 16% of their mean size (0.26 eV without RPBE)"}}, "reaction_energy_eV": {"covered": {"rev-vdW-DF2": -1.49, "r²SCAN+rVV10": -1.62, "optB88-vdW": -1.46, "RPBE": -1.01, "range": "0.61 eV, 44% of their mean size (0.16 eV without RPBE)", "signs": "agree"}}, "rates": {"about": "By transition-state theory, at kT/h over the highest in free energy of the top and the two sides, with no tunnelling, diffusion or count of equivalent paths. Where two fragments meet, a constant is per site, and is to be multiplied by both coverages. The adsorbate's atoms vibrate harmonically on a rigid slab, with imaginary modes and those under 50 cm⁻¹ raised to that, which understates the entropy of what is loosely bound. They leave out the layer's own vibrations and the entropy of its arrangements.", "°C": [200, 300, 400], "forward": {"rev-vdW-DF2_zero_point_change_to_the_top_eV": -0.03, "rev-vdW-DF2_prefactor_over_the_top_at_300_°C_per_s": "4.4e+11", "log10_rate_constant_per_s": {"rev-vdW-DF2": [5.4, 6.5, 7.3], "r²SCAN+rVV10": [4.7, 5.9, 6.7], "optB88-vdW": [5.8, 6.8, 7.5], "RPBE": [1.7, 3.4, 4.6], "range": [4.1, 3.4, 2.9], "range_without_RPBE": [1.1, 0.9, 0.8]}}, "backward": {"rev-vdW-DF2_zero_point_change_to_the_top_eV": 0.0, "rev-vdW-DF2_prefactor_over_the_top_at_300_°C_per_s": "2.1e+13", "log10_rate_constant_per_s": {"rev-vdW-DF2": [-9.1, -5.2, -2.4], "r²SCAN+rVV10": [-11.2, -6.9, -3.9], "optB88-vdW": [-8.4, -4.6, -1.9], "RPBE": [-7.7, -4.0, -1.4], "range": [3.5, 2.9, 2.5], "range_without_RPBE": [2.8, 2.3, 2.0]}}, "from_the_gas": {"about": "Of an ideal gas that is trapped at every collision, and then either leaves or takes this step, on 15 sites a nm². It assumes a free way to where the path begins, which may be a ready hole in the layer, so the real chance may be orders of magnitude lower.", "collisions_per_site_and_s_at_10_Pa": [9900.0, 9000.0, 8300.0], "log10_chance_per_collision_if_the_way_in_is_free": {"rev-vdW-DF2": [-7.1, -6.3, -5.8], "r²SCAN+rVV10": [-7.7, -6.8, -6.2], "optB88-vdW": [-5.6, -5.2, -4.8], "RPBE": [-16.3, -13.9, -12.3], "range": [10.7, 8.7, 7.5], "range_without_RPBE": [2.1, 1.6, 1.4]}}}, "in_rev-vdW-DF2": {"apart": {"SiH3Cl*": "it lies clear of the slab", "Cl*": "Cl to 1 Si", "SiH3*": "Si to 2 Ir; H to 1 Ir"}, "along_the_path": {"before": {"eV_against_the_top_on_the_structures_mesh": 0.0, "parting_Si1–Cl5_Å": 2.09, "bonded": "no bond to the slab"}, "top": {"eV_against_the_top_on_the_structures_mesh": 0.0, "parting_Si1–Cl5_Å": 2.1, "bonded": "H to 1 Ir"}, "after": {"eV_against_the_top_on_the_structures_mesh": -2.35, "parting_Si1–Cl5_Å": 3.59, "bonded": "Si to 2 Ir; H to 1 Ir; Cl to 1 Si"}}, "at_the_top": {"bonds_to_the_slab_Å": {"H2–Ir(s)": [1.96]}, "own_bonds_Å": {"Si1–H2": 1.54, "Si1–H3": 1.49, "Si1–H4": 1.48, "Si1–Cl5": 2.1}, "bader_charge_e": 0.01, "bader_charges_e": {"Si1": 2.6, "H2": -0.58, "H3": -0.64, "H4": -0.64, "Cl5": -0.74}, "work_function_eV": {"the_layer_alone": 4.29, "with_it": 4.34}, "wavenumbers_cm-1": "33 48 62 104 108 354 473 572 654 811 857 932 1794 2143 2212", "to_the_nearest_spectators_Å": ["Si1–H(l) 2.82", "Cl5–H(l) 3.15", "Cl5–H(l) 3.50"], "structure_Å": "Si1 0.00 0.00 2.19; H2 0.27 -0.96 1.02; H3 0.68 -0.57 3.39; H4 0.36 1.42 1.98; Cl5 -2.04 -0.15 2.67; Ir(s) 1.10 -0.68 -0.74; H(l) 2.80 -0.17 2.53; H(l) -2.46 2.95 2.32; H(l) -4.45 -2.66 2.27"}}, "notes": ["On the clean face's lowest proposed path DFT found no saddle, as it only falls towards the products, so there is no top to compare.", "Past the top further bonds part, to give SiH2* + Cl* + H*, so the path doesn't end at the equation's products.", "In RPBE the reactant lies above the free molecule at this structure, so barriers and rates from that state mean little there."], "doubts": ["Some of these results are doubtful; see the notes after them."], "notes_on_the_results": {"doubts": ["In rev-vdW-DF2 4 of 5 starts of SiH3Cl* on the clean face didn't stay as they were. The lowest of those became SiH2* + Cl* + H*, 1.95 eV below the given state, which may be short-lived.", "On a rigid slab the saddle has no imaginary mode, so its lowest one is left out of the rates."]}, "run_times": ["a search for a fragment's layers with the learned potential PET-MAD (208 atoms): 10,047 s on 16 vCPUs (AMD EPYC).", "anneals by molecular dynamics, and relaxations with a learned potential, and not DFT (128 atoms): 137 s on one shared H100.", "relaxations with a learned potential, and not DFT (128 atoms): 2 s on one shared H100.", "rev-vdW-DF2 relaxation of a slab in our DFT code, 5 runs (128 atoms): 119 to 351 s each on 16 vCPUs (AMD EPYC, Intel Xeon).", "rev-vdW-DF2 single point on a slab in our DFT code, with a search for lower electronic states, 3 runs (128 to 133 atoms): 147 to 653 s each on 16 vCPUs (AMD EPYC, Intel Xeon).", "a search for a fragment's poses with the learned potential PET-MAD (101 atoms): 256 s on 16 vCPUs (Intel Xeon).", "a search for a step's saddles with the learned potential PET-MAD, 2 runs (101 to 133 atoms): 2,793 to 5,127 s each on 16 vCPUs (Intel Xeon).", "a search for a fragment's poses among spectators with the learned potential PET-MAD (133 atoms): 623 s on 16 vCPUs (Intel Xeon).", "rev-vdW-DF2 search for a saddle and its ends in our DFT code, with the learned potential PET-MAD choosing the steps (133 atoms): 2,267 s on 16 vCPUs (Intel Xeon).", "r²SCAN+rVV10 single point on a slab in our DFT code, with a search for lower electronic states, 2 runs (128 to 133 atoms): 244 to 257 s each on 16 vCPUs (AMD EPYC, Intel Xeon).", "optB88-vdW single point on a slab in our DFT code, with a search for lower electronic states, 2 runs (128 to 133 atoms): 58 to 176 s each on 16 vCPUs (AMD EPYC, Intel Xeon).", "RPBE single point on a slab in our DFT code, with a search for lower electronic states, 2 runs (128 to 133 atoms): 38 to 60 s each on 16 vCPUs (AMD EPYC, Intel Xeon).", "rev-vdW-DF2 force constants of an adsorbate by finite differences in our DFT code (133 atoms): 568 s on 16 vCPUs (AMD EPYC)."]}